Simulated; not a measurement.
{"title": "First ligand exchange, on chlorinated α-Al₂O₃(0001), with 5.1 terminal Cl and 5.1 bridging OH per nm²: SiH₃(NiPr₂) binds at O–H and loses NiPr₂ as HNiPr₂", "sort": "first ligand exchange", "process": "Steps of this sort occur in a precursor's half-cycle of atomic layer deposition. These molecules and this surface are one of many combinations that were calculated for comparison, and need not be a working process.", "equation": "O–H* + SiH₃(NiPr₂) → O–SiH₃* + HNiPr₂", "notation": "A star marks what is bound to the surface. NiPr₂ is diisopropylamido.", "surface": "chlorinated α-Al₂O₃(0001), with 5.1 terminal Cl and 5.1 bridging OH per nm²", "molecules": ["SiH₃(NiPr₂), (diisopropylamino)silane (DIPAS)", "HNiPr₂, diisopropylamine"], "series": [{"series": "on several surfaces: SiH₃(NiPr₂) binds at X–H and loses NiPr₂ as HNiPr₂", "what_changes": "the surface", "here": "chlorinated α-Al₂O₃(0001), with 5.1 terminal Cl and 5.1 bridging OH per nm²"}], "method": {"slab": "The slab was cut from the bulk crystal, with 4 Al–O₃–Al layers, of which the lowest is held. One HCl was split at each outer Al. Its back has the same ending, which is held too. The cell has r²SCAN+rVV10's own lattice constants. For this record DFT relaxed all but the 49 held atoms of the slab's 168 (Al₅₆H₁₄O₈₄Cl₁₄), in a periodic cell of 12.58 by 12.58 Å at 120° (1.37 nm²) that is 32.5 Å high.", "dft": "Plane-wave PAW DFT in our DFT code, with a cutoff of 540 eV (around which the plane waves fade out), the Γ point alone, Gaussian smearing of 0.01 eV and a dipole correction. Each gas is one molecule in a box, at the same cutoff. Structures were converged on r²SCAN+rVV10's own forces, to 0.03 eV/Å unless a doubt says otherwise, by our optimiser, in which a learned potential only chooses the next point. Each energy is then a single point with a search for lower electronic states, magnetic ones included. The values in HSE06-D3(BJ), rev-vdW-DF2, RPBE and ωB97M-V are such single points on r²SCAN+rVV10's structures, and not those methods' own minima or saddles. RPBE has no dispersion term, so can put a state that dispersion binds, as it does a large adsorbed molecule, far too high.", "search": "Paths were searched with the potential PET-MAD (PET-MAD-S 1.6, learned from r²SCAN without spin), with D3(BJ) added. From 3 choices of reacting atoms it relaxed 336 poses with the bonds half made, tried to climb from 54 of them to saddles, and drove the bonds from 30 other starts, and found 5 paths, repeats included. The choices were of these sorts: at an OH bonded to three Al, with that group's own hydrogen; at an O atom bonded to three Al, with the proton of a neighbour, an OH bonded to three Al. A second learned potential made 109 further searches for saddles and relaxed 200 poses of the adsorbed gas. 2 of the lowest paths were then tried in DFT. A path, or another reaction altogether, may exist.", "warnings": "The optimiser's points go through the program's interface for dynamics, which can warn of a trajectory's energy whenever the search jumps to an unrelated structure. A real change of electronic state at a given structure shows against its single point, and is then listed as a doubt."}, "known_errors": ["This sort of step missed our check against measurements. Against 4 measured apparent activation energies, of silanes with silica's OH and of water with Al–CH₃, with zero-point terms added, r²SCAN+rVV10 was off by 0.27 eV on average (31% of their mean size), and too low in 2. On the same structures the error was 0.26 eV (30%) in HSE06-D3(BJ), 0.28 eV (33%) in rev-vdW-DF2, 0.48 eV (56%) in RPBE. Of 5 differences over 0.3 eV between those cases, r²SCAN+rVV10 had the right sign in 3, and was off by 0.45 eV (55%) on average. One reference was measured in supercritical CO₂, and one is our slope through two measured rates. No barrier of a metal precursor, or on a nitride, was checked. As a rough test of energies, one molecule's ligand exchanges in r²SCAN+rVV10 released this share of a whole cycle's measured heat, which includes the film's condensation: 72% for Al₂O₃.", "In 97 random steps of this kind, searched with one potential, a second search with twice the tries found a path more than 0.1 eV lower, or one with no barrier, in 16, where barriers averaged 0.9 eV. Three slower ones hadn't ended, and neither search can find a mechanism that wasn't among its routes.", "On our structures, mostly of non-metals, VASP's single points repeated 133 of r²SCAN+rVV10's barriers to 0.008 eV on average (1% of their mean size), and 159 reaction energies to 0.012 eV (1%). A finer k-mesh moved such values by under 0.01 eV on average (under 1%), and by 0.17 eV at most.", "Energies are electronic ones, extrapolated to no smearing, with no zero-point, thermal or entropy terms and no spin–orbit coupling. They hold for this slab and coverage, and the slab's size wasn't varied for this case."], "reacting_bonds": {"where_the_product's_search_began": "at an OH bonded to three Al, with that group's own hydrogen", "bonds_to_form": ["H157–N176", "Si169–O145"], "bonds_to_break": ["O145–H157"], "bonds_free_to_break_or_stay": ["Si169–N176"]}, "outcome": "No path for this step was found, so the barrier is unknown. One search ended thus: “What stays took another site.” The surface after the step is the product that the potential put first, relaxed by DFT. The lowest product found is another.", "values": [{"quantity": "barrier", "definition": "No path was found.", "eV": null}, {"quantity": "adsorption energy", "definition": "The energy of the adsorbed complex less that of the reactants apart. It's negative where the gas binds, before it reacts. Only places near the reacting sites were searched.", "eV": {"r²SCAN+rVV10": -0.33, "HSE06-D3(BJ)": -0.41, "rev-vdW-DF2": -0.29, "RPBE": 0.29, "ωB97M-V": -0.4}, "agreement": "The slab's 4 methods with dispersion agree on the sign, and span 0.12 eV, or 36% of r²SCAN+rVV10's value. RPBE, without dispersion, has the opposite sign to r²SCAN+rVV10."}, {"quantity": "reaction energy", "definition": "The energy of the products apart less that of the reactants apart. It's negative where the step releases energy.", "eV": {"r²SCAN+rVV10": 0.44, "HSE06-D3(BJ)": 0.32, "rev-vdW-DF2": 0.42, "RPBE": 0.87, "ωB97M-V": 0.37}, "agreement": "The slab's 4 methods with dispersion agree on the sign, and span 0.12 eV, or 27% of r²SCAN+rVV10's value. RPBE, without dispersion, has the same sign as r²SCAN+rVV10."}, {"quantity": "reaction energy to the lowest product found", "definition": "The same equation's energy, to the lowest product of a separate search over sites and conformers, which a learned potential proposed and DFT relaxed. No path to that product was calculated. This case's series take this value. Its route or site, before it relaxed: at an O atom bonded to three Al, with the proton of a neighbour, an OH bonded to three Al. In it O137 is bonded to Al154, Al121, Si169 and Al115; O141 is bonded to Si169, Al151, Al122 and Al115; Si169 is bonded to H170, H172, H171, O141, O128, O137 and Al115.", "eV": {"r²SCAN+rVV10": 0.24, "HSE06-D3(BJ)": 0.05, "rev-vdW-DF2": 0.25, "RPBE": 0.82, "ωB97M-V": 0.26}, "agreement": "The slab's 4 methods with dispersion agree on the sign, and span 0.21 eV, or 88% of r²SCAN+rVV10's value. RPBE, without dispersion, has the same sign as r²SCAN+rVV10."}], "states": {"about": "All of these are r²SCAN+rVV10's, unless a key names another method. An atom's number is its place in the cell, and a bonded neighbour is any atom within about 1.3 times the sum of the covalent radii, which at a saddle can be a mere contact. Energies count from the surface before the step, with any arriving gas far away. Stiff vibrations are the harmonic ones above 1300 cm⁻¹, of the atoms around the reacting bonds alone. A slab's gap and edges are those of the whole thin slab at its k-points, surface states and underside included, so they aren't the material's own. Where a molecule has no bound empty level, its LUMO is a state of its box. The dipole is the whole cell's, and is positive where its positive end is on top.", "in_order": [{"state": "the surface before the step", "is": "a minimum", "lengths_Å": {"O145–H157": 0.97}, "stiff_vibrations_per_cm": [3631], "bonded_neighbours_Å": {"O145": "H157 0.97, Al152 1.84, Al120 1.93, Al116 2.12", "H157": "O145 0.97"}, "bader_charges_e": {"O145": -1.52, "H157": 0.62}, "gap_eV": {"r²SCAN+rVV10": 5.95, "HSE06-D3(BJ)": 6.88}, "band_edges_from_the_vacuum_eV": {"r²SCAN+rVV10": {"highest_filled": -8.77, "lowest_empty": -2.81}, "HSE06-D3(BJ)": {"highest_filled": -9.45, "lowest_empty": -2.58}}, "dipole_e_Å": -0.01}, {"state": "the arriving gas", "is": "a molecule of SiC₆H₁₇N", "lengths_Å": {"Si169–N176": 1.72}, "stiff_vibrations_per_cm": [1375, 1408, 2146, 2210, 2216, 3000, 3030], "bonded_neighbours_Å": {"Si169": "H171 1.48, H172 1.48, H170 1.49, N176 1.72", "N176": "C174 1.47, C177 1.47, Si169 1.72"}, "bader_charges_e": {"Si169": 2.9, "N176": -1.54}, "homo_lumo_gap_eV": {"r²SCAN+rVV10": 4.97, "HSE06-D3(BJ)": 5.33}}, {"state": "the adsorbed complex", "is": "a minimum off the path, the lowest that was found with the gas whole, which may lie at another site", "energy_eV": -0.33, "lengths_Å": {"Si169–N176": 1.71, "Si169–Cl163": 3.53, "Si169–Cl168": 3.54}, "stiff_vibrations_per_cm": [1371, 1405, 2148, 2194, 2219, 3011, 3023, 3629], "bonded_neighbours_Å": {"Cl163": "Al154 2.09", "Cl168": "Al151 2.09", "Si169": "H172 1.48, H171 1.49, H170 1.49, N176 1.71", "N176": "C174 1.47, C177 1.47, Si169 1.71"}, "bader_charges_e": {"Cl163": -0.82, "Cl168": -0.82, "Si169": 2.9, "N176": -1.55, "sum over the atoms from the gas": 0.01}, "gap_eV": {"r²SCAN+rVV10": 2.5, "HSE06-D3(BJ)": 3.41}, "dipole_e_Å": 0.19}, {"state": "the surface after the step", "is": "a minimum", "lengths_Å": {"Si169–O145": 1.74}, "stiff_vibrations_per_cm": [2270, 2290, 2347], "bonded_neighbours_Å": {"O145": "Si169 1.74, Al152 1.81, Al120 2.01", "Si169": "H172 1.46, H170 1.47, H171 1.47, O145 1.74"}, "bader_charges_e": {"O145": -1.73, "Si169": 2.9}, "gap_eV": {"r²SCAN+rVV10": 5.74, "HSE06-D3(BJ)": 6.63}, "band_edges_from_the_vacuum_eV": {"r²SCAN+rVV10": {"highest_filled": -8.41, "lowest_empty": -2.67}, "HSE06-D3(BJ)": {"highest_filled": -9.05, "lowest_empty": -2.42}}, "dipole_e_Å": 0.15, "other_bonds_since_the_reactants": "Al116–O145 parted"}, {"state": "the leaving gas", "is": "a molecule of C₆H₁₅N", "lengths_Å": {"H157–N176": 1.02}, "stiff_vibrations_per_cm": [1308, 1336, 1346, 1495, 2900, 3010, 3469], "bonded_neighbours_Å": {"H157": "N176 1.02", "N176": "H157 1.02, C177 1.46, C174 1.46"}, "bader_charges_e": {"H157": 0.33, "N176": -1.04}, "homo_lumo_gap_eV": {"r²SCAN+rVV10": 5.03, "HSE06-D3(BJ)": 5.45}}]}, "structures": {"about": "Positions in Å of the reacting groups and the atoms that hold them, with the vacuum along +z. The slab is periodic in its plane, so two bonded atoms may be printed a cell apart. The minima and saddles are r²SCAN+rVV10's.", "the surface before the step": "Al116 -2.73 6.74 14.00; Al120 -0.84 4.58 14.34; O145 -1.21 6.17 15.36; Al152 0.15 7.29 15.90; H157 -1.75 6.06 16.16", "the surface after the step": "Al116 -2.80 6.76 13.94; Al120 -0.81 4.60 14.45; O145 -0.95 5.99 15.90; Al152 0.24 7.36 15.94; Si169 -0.85 5.36 17.51; H170 -1.68 6.23 18.36; H171 0.58 5.43 17.87; H172 -1.29 3.97 17.50"}, "run_times": ["search for the step's paths with the learned potential PET-MAD and D3(BJ), 2 runs (193 atoms): 8,173 to 12,900 s each on 16 vCPUs (AMD EPYC, Intel Xeon).", "first guesses at the step's saddles with the learned potential PET-MAD and D3(BJ), 2 runs (193 atoms): 875 to 903 s each on 16 vCPUs (AMD EPYC).", "searches for saddles and their ends with a learned potential, and not DFT, 4 runs (193 atoms): 49 to 458 s each on one shared H100.", "relaxations with a learned potential, and not DFT, 3 runs (171 to 193 atoms): 12 to 64 s each on one shared H100.", "checks of the proposed structures with the learned potential PET-MAD and D3(BJ), 3 runs (193 atoms): 54 to 115 s each on 8 vCPUs (AMD EPYC, Intel Xeon).", "r²SCAN+rVV10 relaxation in our DFT code, with the learned potential PET-MAD choosing the steps, 12 runs (168 to 193 atoms): 70 to 371 s each on 16 vCPUs (AMD EPYC, Intel Xeon).", "r²SCAN+rVV10 single point in our DFT code, with a search for lower electronic states, 12 runs (168 to 193 atoms): 75 to 188 s each on 16 vCPUs (AMD EPYC, Intel Xeon, Intel Xeon 6975P-C).", "r²SCAN+rVV10 relaxation of a molecule in our DFT code, with the learned potential PET-MAD choosing the steps, 3 runs (22 to 25 atoms): 29 to 45 s each on 8 vCPUs (AMD EPYC).", "r²SCAN+rVV10 single point of a molecule in our DFT code, with a search for lower electronic states, 3 runs (22 to 25 atoms): 34 to 52 s each on 8 vCPUs (AMD EPYC).", "r²SCAN+rVV10 search for saddles and their ends in our DFT code, with the learned potential PET-MAD choosing the steps, 2 runs (193 atoms): 1,642 to 8,247 s each on 16 vCPUs (AMD EPYC, Intel Xeon).", "search for the lowest product with the learned potential PET-MAD and D3(BJ) (193 atoms): 564 s on 16 vCPUs (Intel Xeon).", "rev-vdW-DF2 single point in our DFT code, with a search for lower electronic states, 5 runs (168 to 193 atoms): 52 to 436 s each on 16 vCPUs (AMD EPYC, Intel Xeon).", "RPBE single point in our DFT code, with a search for lower electronic states, 5 runs (168 to 193 atoms): 37 to 74 s each on 16 vCPUs (AMD EPYC, Intel Xeon).", "HSE06-D3(BJ) single point in our DFT code, with a search for lower electronic states, 5 runs (168 to 193 atoms): 18 to 24 s each on one H100.", "ωB97M-V single point in our DFT code, with a search for lower electronic states, 5 runs (168 to 193 atoms): 34 to 41 s each on one H100.", "rev-vdW-DF2 single point of a molecule in our DFT code, with a search for lower electronic states, 2 runs (22 to 25 atoms): 30 to 41 s each on 8 vCPUs (AMD EPYC, AMD EPYC 9755).", "RPBE single point of a molecule in our DFT code, with a search for lower electronic states, 2 runs (22 to 25 atoms): 18 to 20 s each on 8 vCPUs (AMD EPYC, AMD EPYC 9755).", "HSE06-D3(BJ) single point of a molecule in our DFT code, with a search for lower electronic states (25 atoms): 13 s on one H200.", "ωB97M-V single point of a molecule in our DFT code, with a search for lower electronic states (25 atoms): 18 s on one H200.", "HSE06-D3(BJ) single point of a molecule in our DFT code, with a search for lower electronic states (22 atoms): 12 s on one H100.", "ωB97M-V single point of a molecule in our DFT code, with a search for lower electronic states (22 atoms): 18 s on one H100.", "r²SCAN+rVV10 force constants by finite differences in our DFT code, 4 runs (168 to 193 atoms): 472 to 1,848 s each on 16 vCPUs (AMD EPYC, Intel Xeon).", "r²SCAN+rVV10 force constants by finite differences in our DFT code, 2 runs (22 to 25 atoms): 161 to 403 s each on 8 vCPUs (AMD EPYC)."]}